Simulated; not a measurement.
{"formula": "KNiPO4", "space_group": "Pna2_1", "property": "refractive index and optical absorption", "method": {"name": "r²SCAN+U by independent particles, moved to HSE06's gap, without excitons, local fields, phonons or spin–orbit coupling", "program": "dft", "known_error": "We have no test on magnets, and in our tests on 54 other crystals with direct gaps over 1.2 eV, it missed the refractive index measured below the gap by 3% on average."}, "notes": ["In a magnet one shift for all transitions is crude, and those within an ion's own shell, which colour many such crystals, are missing.", "The onsets share the error of HSE06's gap. In our tests on 44 magnetic insulators of 3d metals, HSE06 missed the measured gap, mostly an edge of absorption, by 0.7 eV on average, and was usually too wide.", "Coordinates of k are in the reciprocal axes of the conventional cell.", "The remaining notes are on the crystal's structure and ground state.", "A real form can lie above another if it is made at high pressure or temperature. DFT can also misrank two forms, as r²SCAN puts rutile above anatase, and hcp Co above bcc.", "In our tests on oxides of divalent Mn or Ni, the gap in r²SCAN with a U was mostly too narrow, by up to 1.8 eV.", "r²SCAN+U can choose the wrong magnetic order, or give one to a crystal that really has none."], "structure": {"cell": {"a": 8.653, "b": 9.251, "c": 4.906}, "sites": [["K", "4a", -0.0006, 0.1849, 0], ["Ni", "4a", 0.154, 0.5427, 0.023], ["P", "4a", 0.2095, 0.374, 0.4569], ["O", "4a", 0.0478, 0.4161, 0.3342], ["O", "4a", 0.1827, 0.9826, 0.8121], ["O", "4a", 0.2121, 0.3858, 0.7679], ["O", "4a", 0.2459, 0.2181, 0.3731]], "relaxed_in": "r²SCAN+U (U = 2.4 eV on Ni)", "starting_structure": "a measured one from the Crystallography Open Database"}, "values": {"refractive_index_at_long_wavelengths": 1.62, "electronic_permittivity": 2.61, "refractive_index_at_589_nm": 1.63, "refractive_index_at_589_nm_by_polarisation": {"along a": 1.62, "along b": 1.63, "along c": 1.65}, "birefringence_at_long_wavelengths": 0.031, "birefringence_at_589_nm": 0.035, "abbe_number": 52, "onset_of_direct_absorption_at_1_per_μm_eV": 4.81, "onset_above_band_gap_eV": 0.09, "onset_of_direct_absorption_at_10_per_μm_eV": 5.44, "direct_absorption_at_589_nm_per_μm": 0, "efficiency_of_an_ideal_solar_cell_0.5_μm_thick_by_direct_absorption_percent": 0.0}, "ground_state": {"method": "r²SCAN+U", "program": "dft", "energy_above_hull_meV_per_atom": 28, "magnetic_order": "antiferromagnetic"}, "notes_on_the_results": {"notes": ["Every transition is moved up by 1.19 eV, which makes the least direct gap 4.75 eV, as in HSE06. The band gap in HSE06 is 4.72 eV, and without phonons nothing is absorbed between the two.", "The transition across r²SCAN+U's least direct gap, at the zone-boundary point k = (0.5, 0.5, 0.5), is weak: its Kane energy 2|p|²/m is 0.02 eV, as a mean over polarisations (0.00 along a, 0.06 along b and 0.01 along c). No transition at that point up to 3.0 eV higher has a mean Kane energy of 1 eV.", "The polarisations' onsets lie close together: their spread, from where one reaches 1 per μm to where all do, is 0.07 eV.", "Up to 12 eV, the mean ε₂, smoothed, has a peak of 0.78 at 5.6 eV.", "The remaining notes are on the crystal's structure and ground state.", "The crystal lies 28 meV per atom above another structure of this formula, one from OQMD in space group R-3."]}, "run_times": {"this_property": ["HSE06 single point with band energies (28 atoms, 16 k-points, bands at 5 k-points, spin-polarised): 2.3 min on 16 vCPUs (AMD EPYC).", "r²SCAN+U single point with independent-particle optics, 2 runs (28 atoms, 108 k-points, spin-polarised): 2.4 min (1 k-point for the optics, 69 empty bands) and 28 min (104 empty bands) on 16 vCPUs (AMD EPYC).", "Together these used 8.7 vCPU-hours."]}}